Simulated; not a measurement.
{"material": "amorphous Ga₀.₈Zn₀.₂O₁.₄ on GaN", "family": "amorphous insulators on GaN and silicon carbide", "design": {"channel": "GaN", "host": "Ga", "guest": "Zn", "share": 0.2, "nitrogen": 0}, "what": "one cell of amorphous Ga₀.₈Zn₀.₂O₁.₄", "formula": "Ga44Zn11O77", "method": "Quenched from the melt with the learned potential PET-MAD, which also gave the vibrations, and relaxed with its cell in r²SCAN (our DFT code). The gap with vibrations is from one snapshot, so its difference from the gap at rest is noisy. A gap is at Γ. It passes over one filled level for every 20 anions, and up to as many empty ones that are spread over fewer than ten atoms. The optical permittivity is from r²SCAN in VASP.", "check_against_measurements": {"summary": "Barriers for holes were compared with 18 photoemission values from three groups, mostly of simple oxides on GaN. A change of insulator within one group's values was 0.63 eV off, against 1.03 eV for predicting no change, but among the metal oxides alone it was hardly better than predicting no change. Barriers for electrons failed the same check (1.6 eV off, no better than no change), and oxynitrides, the interface's own dipole and the other properties are unchecked.", "properties": {"barrier for holes": {"bar": "missed, with an error in a change of 0.63 eV, where 0.5 was allowed and predicting no change gives 1.03", "least_change_taken_as_resolved": "0.65 eV"}}, "failed": {"barrier for electrons": "an error in a change of 1.63 eV, against a bar of 0.50 and 1.60 for predicting no change"}}, "known_limit": "Against 12 measured cases on GaN and SiC, ten of this method's conduction edges were within about 0.8 eV, as often high as low. MgO's was about 3 eV too low, and that of an oxide of Al and Ti 1.5 eV too high. So a change in the barrier for electrons between insulators was no better than predicting none.", "caveats": ["By our own rule, a cell is partly crystallised if its cations' strongest Bragg peak is over half a perfect crystal's. Glassy ones have 0.15 to 0.4 of it, and some lie between.", "The hybrid's gaps of these glasses can miss those of real films by about 2 eV either way. Silica's is 9.9 eV against a measured 8.9 (Afanas'ev and Stesmans, 2000), and MgO's barriers on GaN are 2.3 eV for holes and 0.1 for electrons, against a measured 1.2 and 2.8 (Supardan and colleagues, 2019)."], "quench_ps": 15.0, "partly_crystallised": false, "density_g_cm3": 4.752, "optical_permittivity_zz": 3.363, "gap_ev": {"r2scan": 2.413, "hse06": 3.612, "dielectric_dependent_pbe0": 4.822, "dielectric_dependent_pbe0_with_vibrations": 4.694}, "cations": {"Ga": {"anions_around": 4.386, "median_bond_angstrom": 1.874}, "Zn": {"anions_around": 4.0, "median_bond_angstrom": 1.961}}, "largest_force_left_ev_angstrom": 0.035, "structure_from_learned_potential": {"lattice_angstrom": [[12.054, 0.0, 0.0], [0.0, 12.054, 0.0], [0.0, 0.0, 12.054]], "sites_fractional": [["O", 0.45, 0.8099, 0.93], ["Ga", 0.1091, 0.1485, 0.4065], ["Ga", 0.0623, 0.6536, 0.5939], ["Zn", 0.0844, 0.0125, 0.1708], ["O", 0.4608, 0.6687, 0.1675], ["O", 0.935, 0.4392, 0.5556], ["O", 0.9897, 0.4293, 0.2646], ["O", 0.8361, 0.2712, 0.2824], ["Ga", 0.905, 0.3416, 0.1556], ["O", 0.7998, 0.4568, 0.13], ["Ga", 0.1917, 0.8128, 0.776], ["O", 0.075, 0.071, 0.5311], ["O", 0.6253, 0.2308, 0.7006], ["Zn", 0.5354, 0.2481, 0.3324], ["O", 0.4307, 0.0336, 0.6101], ["O", 0.1073, 0.9656, 0.7949], ["O", 0.0465, 0.8412, 0.4345], ["Zn", 0.631, 0.5346, 0.7492], ["Ga", 0.3098, 0.5842, 0.5085], ["O", 0.3331, 0.8685, 0.7359], ["O", 0.5198, 0.4171, 0.778], ["O", 0.2344, 0.5181, 0.2011], ["Zn", 0.7096, 0.2129, 0.1391], ["O", 0.4389, 0.1175, 0.3482], ["O", 0.5522, 0.9931, 0.8183], ["Ga", 0.1939, 0.7937, 0.4175], ["O", 0.9671, 0.38, 0.7983], ["O", 0.1453, 0.5366, 0.9118], ["Ga", 0.8291, 0.684, 0.859], ["Ga", 0.7219, 0.7367, 0.117], ["Ga", 0.5753, 0.9862, 0.1795], ["Ga", 0.7653, 0.14, 0.7366], ["O", 0.8871, 0.8246, 0.8565], ["O", 0.2194, 0.9715, 0.0843], ["Ga", 0.7604, 0.1565, 0.3554], ["O", 0.7127, 0.4202, 0.8794], ["Ga", 0.2418, 0.3217, 0.529], ["Ga", 0.6965, 0.2956, 0.5793], ["O", 0.3051, 0.4012, 0.8188], ["Ga", 0.4213, 0.424, 0.9188], ["O", 0.6776, 0.0803, 0.2433], ["O", 0.864, 0.7895, 0.1113], ["Ga", 0.1526, 0.6716, 0.9835], ["Ga", 0.4744, 0.7962, 0.0815], ["Ga", 0.0367, 0.3976, 0.6588], ["O", 0.0973, 0.5416, 0.6892], ["O", 0.5395, 0.8587, 0.6047], ["Zn", 0.8264, 0.4404, 0.7556], ["O", 0.6562, 0.2391, 0.4428], ["Ga", 0.6717, 0.7394, 0.3806], ["O", 0.7884, 0.8319, 0.4201], ["O", 0.7818, 0.6054, 0.7389], ["O", 0.9009, 0.5615, 0.9286], ["Ga", 0.0887, 0.4931, 0.1663], ["O", 0.9169, 0.6623, 0.5437], ["Ga", 0.3783, 0.8801, 0.5842], ["Zn", 0.8172, 0.5494, 0.265], ["Ga", 0.7672, 0.5077, 0.9938], ["Ga", 0.4515, 0.293, 0.1101], ["Ga", 0.3129, 0.4524, 0.3146], ["O", 0.2779, 0.7028, 0.0624], ["Ga", 0.9874, 0.7399, 0.1835], ["O", 0.7172, 0.657, 0.9811], ["O", 0.2404, 0.9026, 0.5164], ["O", 0.6632, 0.6495, 0.511], ["O", 0.0795, 0.8549, 0.2036], ["O", 0.8009, 0.4756, 0.4033], ["O", 0.4246, 0.9248, 0.1574], ["O", 0.7055, 0.6646, 0.2491], ["Ga", 0.6124, 0.2988, 0.8448], ["Ga", 0.9246, 0.3793, 0.402], ["O", 0.2347, 0.4467, 0.4451], ["O", 0.2902, 0.7767, 0.305], ["O", 0.8488, 0.0734, 0.4385], ["O", 0.1521, 0.3079, 0.6456], ["Ga", 0.079, 0.9231, 0.5655], ["O", 0.1572, 0.117, 0.266], ["O", 0.3984, 0.5682, 0.3762], ["O", 0.7054, 0.1745, 0.8833], ["O", 0.2517, 0.2011, 0.4343], ["O", 0.502, 0.2944, 0.9543], ["O", 0.3493, 0.1756, 0.1289], ["O", 0.4376, 0.5761, 0.947], ["O", 0.097, 0.7885, 0.6609], ["O", 0.9387, 0.6631, 0.3031], ["Ga", 0.4282, 0.7089, 0.3191], ["O", 0.7159, 0.0206, 0.6504], ["Ga", 0.5697, 0.9976, 0.6614], ["O", 0.9326, 0.9302, 0.6251], ["Ga", 0.1506, 0.9697, 0.9443], ["Ga", 0.015, 0.4576, 0.9215], ["O", 0.5829, 0.2896, 0.1841], ["O", 0.056, 0.6305, 0.1001], ["O", 0.3314, 0.518, 0.644], ["O", 0.3961, 0.7199, 0.5354], ["Ga", 0.9538, 0.9405, 0.7727], ["O", 0.3774, 0.4225, 0.0702], ["O", 0.5386, 0.8023, 0.3567], ["O", 0.7693, 0.0038, 0.0022], ["O", 0.3893, 0.2934, 0.5768], ["O", 0.1312, 0.8083, 0.9222], ["Zn", 0.2359, 0.8262, 0.1629], ["Ga", 0.6372, 0.0456, 0.9376], ["Ga", 0.4239, 0.6838, 0.8408], ["O", 0.5314, 0.6591, 0.7352], ["Ga", 0.3644, 0.04, 0.0627], ["O", 0.8506, 0.2257, 0.0628], ["Ga", 0.92, 0.7561, 0.4213], ["Ga", 0.8773, 0.1124, 0.9661], ["Ga", 0.4127, 0.9374, 0.8452], ["O", 0.7135, 0.4425, 0.6245], ["O", 0.8915, 0.0788, 0.8152], ["O", 0.3157, 0.0271, 0.9148], ["Ga", 0.5429, 0.708, 0.5899], ["Ga", 0.3978, 0.3867, 0.6917], ["O", 0.0127, 0.2614, 0.4391], ["O", 0.5355, 0.0646, 0.0476], ["Ga", 0.2284, 0.5305, 0.7719], ["O", 0.0279, 0.3917, 0.06], ["Zn", 0.802, 0.9513, 0.5295], ["Zn", 0.4008, 0.142, 0.5037], ["Zn", 0.9389, 0.1569, 0.5482], ["O", 0.6194, 0.849, 0.11], ["Ga", 0.3583, 0.5739, 0.094], ["Ga", 0.8013, 0.548, 0.5413], ["O", 0.1741, 0.6571, 0.4862], ["O", 0.833, 0.2355, 0.6358], ["Zn", 0.8899, 0.8956, 0.0026], ["Ga", 0.3107, 0.1776, 0.2825], ["O", 0.382, 0.3237, 0.2799], ["O", 0.2736, 0.6756, 0.805], ["O", 0.0055, 0.0206, 0.0159]]}, "structure_after_r2scan": {"lattice_angstrom": [[11.849, -0.177, -0.027], [-0.177, 12.124, -0.254], [-0.027, -0.254, 12.217]], "sites_fractional": [["O", 0.4544, 0.8126, 0.9276], ["Ga", 0.1075, 0.1456, 0.4043], ["Ga", 0.06, 0.6499, 0.593], ["Zn", 0.0799, 0.0133, 0.169], ["O", 0.4648, 0.6696, 0.1685], ["O", 0.9345, 0.4349, 0.5472], ["O", 0.0, 0.4228, 0.2621], ["O", 0.8362, 0.2684, 0.2791], ["Ga", 0.9109, 0.3427, 0.1517], ["O", 0.8032, 0.4539, 0.1296], ["Ga", 0.1899, 0.8118, 0.7751], ["O", 0.0733, 0.0681, 0.5247], ["O", 0.6262, 0.2285, 0.7016], ["Zn", 0.5399, 0.2535, 0.3275], ["O", 0.4356, 0.0333, 0.597], ["O", 0.1053, 0.9612, 0.8004], ["O", 0.0452, 0.8343, 0.4382], ["Zn", 0.6305, 0.5351, 0.7437], ["Ga", 0.3095, 0.5831, 0.5086], ["O", 0.3287, 0.8762, 0.734], ["O", 0.5224, 0.4174, 0.7809], ["O", 0.2399, 0.5225, 0.1992], ["Zn", 0.7145, 0.2138, 0.1437], ["O", 0.4395, 0.1245, 0.3424], ["O", 0.5487, 0.0009, 0.8159], ["Ga", 0.1927, 0.7868, 0.4218], ["O", 0.9689, 0.3855, 0.7937], ["O", 0.1515, 0.5431, 0.9113], ["Ga", 0.828, 0.6829, 0.87], ["Ga", 0.7135, 0.7336, 0.1241], ["Ga", 0.5767, 0.9847, 0.173], ["Ga", 0.7714, 0.1422, 0.7406], ["O", 0.8817, 0.8258, 0.8614], ["O", 0.2169, 0.97, 0.0874], ["Ga", 0.7612, 0.1548, 0.3555], ["O", 0.7204, 0.4137, 0.8825], ["Ga", 0.2456, 0.3241, 0.5244], ["Ga", 0.6984, 0.2895, 0.5827], ["O", 0.3037, 0.4057, 0.814], ["Ga", 0.4205, 0.4239, 0.9174], ["O", 0.679, 0.0813, 0.2397], ["O", 0.8587, 0.7917, 0.1171], ["Ga", 0.1577, 0.6778, 0.9871], ["Ga", 0.4614, 0.7932, 0.0792], ["Ga", 0.0338, 0.3976, 0.6531], ["O", 0.0963, 0.5427, 0.6868], ["O", 0.5401, 0.8582, 0.6165], ["Zn", 0.8257, 0.4446, 0.758], ["O", 0.6587, 0.2397, 0.4428], ["Ga", 0.6669, 0.7347, 0.3869], ["O", 0.7886, 0.8268, 0.4258], ["O", 0.7823, 0.6035, 0.7486], ["O", 0.9055, 0.5658, 0.9348], ["Ga", 0.0898, 0.5008, 0.1655], ["O", 0.9128, 0.6554, 0.5414], ["Ga", 0.3787, 0.8794, 0.5867], ["Zn", 0.8076, 0.5472, 0.264], ["Ga", 0.7712, 0.5056, 0.997], ["Ga", 0.4517, 0.2953, 0.106], ["Ga", 0.3146, 0.4551, 0.3112], ["O", 0.2881, 0.7125, 0.0656], ["Ga", 0.9838, 0.7433, 0.1867], ["O", 0.7156, 0.6503, 0.9891], ["O", 0.2393, 0.9003, 0.5196], ["O", 0.6583, 0.6448, 0.5115], ["O", 0.0768, 0.8607, 0.2111], ["O", 0.8009, 0.4708, 0.3953], ["O", 0.4207, 0.9248, 0.1576], ["O", 0.6991, 0.6625, 0.2525], ["Ga", 0.613, 0.298, 0.845], ["Ga", 0.9252, 0.3737, 0.3934], ["O", 0.2371, 0.4444, 0.4404], ["O", 0.2872, 0.7743, 0.3074], ["O", 0.8429, 0.0721, 0.4398], ["O", 0.1507, 0.3108, 0.6364], ["Ga", 0.0796, 0.9235, 0.5663], ["O", 0.1536, 0.1217, 0.2627], ["O", 0.4001, 0.5722, 0.3759], ["O", 0.7063, 0.1768, 0.8827], ["O", 0.2533, 0.2004, 0.4317], ["O", 0.4984, 0.2938, 0.95], ["O", 0.3478, 0.1771, 0.1265], ["O", 0.4331, 0.5784, 0.946], ["O", 0.0938, 0.786, 0.6603], ["O", 0.9364, 0.6605, 0.2994], ["Ga", 0.4269, 0.7093, 0.317], ["O", 0.7195, 0.0227, 0.652], ["Ga", 0.5698, 0.0029, 0.662], ["O", 0.9337, 0.93, 0.6282], ["Ga", 0.1508, 0.9663, 0.9471], ["Ga", 0.0186, 0.4622, 0.9192], ["O", 0.5851, 0.2914, 0.1808], ["O", 0.0633, 0.6379, 0.1052], ["O", 0.3319, 0.5156, 0.6402], ["O", 0.3922, 0.7197, 0.5422], ["Ga", 0.9505, 0.9375, 0.7753], ["O", 0.3816, 0.4242, 0.0678], ["O", 0.5368, 0.803, 0.3672], ["O", 0.7658, 0.0072, 0.0014], ["O", 0.3939, 0.2953, 0.5735], ["O", 0.1332, 0.806, 0.9212], ["Zn", 0.2363, 0.8358, 0.1737], ["Ga", 0.6356, 0.0511, 0.9356], ["Ga", 0.4278, 0.6829, 0.8414], ["O", 0.5323, 0.6571, 0.7342], ["Ga", 0.3638, 0.0388, 0.0654], ["O", 0.8554, 0.2253, 0.0623], ["Ga", 0.9171, 0.7479, 0.4236], ["Ga", 0.8822, 0.1099, 0.9679], ["Ga", 0.4125, 0.9355, 0.8474], ["O", 0.7141, 0.4399, 0.6226], ["O", 0.8942, 0.0783, 0.8183], ["O", 0.3135, 0.0214, 0.9199], ["Ga", 0.5419, 0.7088, 0.5936], ["Ga", 0.3987, 0.3892, 0.6901], ["O", 0.0093, 0.2565, 0.4349], ["O", 0.5342, 0.0614, 0.0469], ["Ga", 0.2294, 0.5338, 0.7687], ["O", 0.0303, 0.4003, 0.0548], ["Zn", 0.803, 0.9515, 0.531], ["Zn", 0.4025, 0.1414, 0.4978], ["Zn", 0.9402, 0.1577, 0.5477], ["O", 0.6143, 0.8449, 0.1112], ["Ga", 0.3591, 0.5747, 0.0941], ["Ga", 0.8004, 0.5378, 0.5345], ["O", 0.1708, 0.6509, 0.4846], ["O", 0.8375, 0.2363, 0.6403], ["Zn", 0.8795, 0.8952, 0.0094], ["Ga", 0.3101, 0.1822, 0.2793], ["O", 0.383, 0.3279, 0.2759], ["O", 0.2773, 0.6796, 0.7994], ["O", 0.0041, 0.0183, 0.0179]]}, "run_times": ["r²SCAN and HSE06 on the channel's crystal in our DFT code (4 atoms): 11 s on 16 vCPUs (Intel Xeon).", "melt, quench and vibrations of the glass with PET-MAD, 6 runs (132 atoms): 1,485 to 2,927 s each on 4 vCPUs (AMD EPYC, Intel Xeon).", "r²SCAN relaxation of the glass in our DFT code, 6 runs (132 atoms): 307 to 552 s each on 16 vCPUs (Intel Xeon).", "levels of the glass in our DFT code, once with HSE06 and twice with dielectric-dependent PBE0, 6 runs (132 atoms): 483 to 1,425 s each on 16 vCPUs (AMD EPYC, Intel Xeon).", "melt and quench of the insulator on the channel with PET-MAD, 10 runs (309 atoms): 1,252 to 4,178 s each on 16 vCPUs (AMD EPYC, Intel Xeon).", "r²SCAN relaxation of the stack in our DFT code, 10 runs (399 atoms): 304 to 793 s each on 16 vCPUs (AMD EPYC, Intel Xeon)."]}